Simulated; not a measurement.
{"formula": "Ti5TaSn2", "space_group": "I4/mmm", "property": "Mössbauer parameters", "of": {"nucleus": "119Sn"}, "method": {"name": "r²SCAN", "program": "dft", "known_error": "In our tests its isomer shifts missed 27 measured ones by 0.12 mm/s on average, and its splittings were typically a quarter off, and too large for tin(II)."}, "notes": ["The parameters are for atoms at rest. Velocities are for the γ ray of 23.87 keV. The splitting has the sign of eQVzz, for the excited level's tabulated quadrupole moment Q of −132 mb (Stone, IAEA, INDC(NDS)-0833, 2021).", "The hyperfine field rests on the calculated magnetic order, leaves out its orbital and dipolar parts, and isn't given as a value. At Sb in Pd₂MnSb it was 15% too large (Phys. Rev. C 13, OSTI 7362589).", "The isomer shift is against CaSnO₃ or SnO₂, from the density at the nucleus by a straight line that is fitted to the measured shifts of 27 sites. How well it ranks similar crystals hasn't been tested.", "Spin–orbit coupling is left out, which can move the gradients at and beside Ta and Sn. In our tests it moved some heavy elements' by next to nothing, and Bi's in Bi₂Se₃ by over half.", "The gradients are those of the magnetic state, whose order, uneven filling of the orbitals or slight distortion can give a site a gradient or an asymmetry that the structure's symmetry forbids.", "The remaining notes are on the crystal's structure and ground state.", "r²SCAN can give a metal moments that are too large, or that the real one lacks, and can choose the wrong order."], "caution": "The crystal's structure or ground state is in some doubt; see the notes after the results.", "values": {"sites": {"Sn": {"isomer_shift_mm_per_s": 1.67, "quadrupole_splitting_mm_per_s": 0.69, "Vzz_1e21_V_per_m2": -8.27, "asymmetry": 0, "Vzz_axis": "along c (along its bonds to Ta and Ti)", "contact_hyperfine_field_T": null}}}, "structure": {"cell": {"a": 4.857, "c": 12.275}, "sites": [["Ti", "2a", 0, 0, 0], ["Ti", "8g", 0, 0.5, 0.1194], ["Ta", "2b", 0, 0, 0.5], ["Sn", "4e", 0, 0, 0.2496]], "relaxed_in": "r²SCAN", "starting_structure": "a calculated one from the Alexandria database"}, "ground_state": {"method": "r²SCAN", "program": "dft", "energy_above_hull_meV_per_atom": 69, "magnetic_order": "ferromagnetic", "kind_of_order_is_decided_in_this_method": false}, "notes_on_the_results": {"notes": ["At Sn the calculation gives a contact hyperfine field of −7.4 T, counted as positive along the crystal's net spin moment.", "By Löwdin's projections, Sn's valence shell holds 1.38 s and 3.24 p electrons, of which the p orbital along the axis of Vzz holds 1.15 electrons, and the two across it 1.04 each on average. These counts move charge from anions to cations, so they compare only between sites with like neighbours, and to about 0.03 electron. In our tests an imbalance of under 0.2 electron followed the gradient poorly. In a few test crystals an s electron was worth about +3.6 mm/s of shift, and a p electron −0.4.", "The remaining notes are on the crystal's structure and ground state.", "The magnetic order is undecided, since the lowest states are too close to rank with confidence."]}, "run_times": {"this_property": ["r²SCAN single point with electric field gradients, 2 runs (8 atoms, spin-polarised): 34 s (1,600 k-points) and 58 s (3,087 k-points) on 16 vCPUs (Intel Xeon).", "r²SCAN single point (8 atoms, 600 k-points, spin-polarised): 1.7 min on 4 vCPUs (Intel Xeon).", "Together these used 31 vCPU-minutes."]}}